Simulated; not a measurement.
{"formula": "Pt2TeSe3", "space_group": "C2/m", "property": "Bader charges", "method": {"name": "r²SCAN+rVV10, with Bader's analysis of the density", "program": "our DFT code", "known_error": "In our tests on over 100 crystals, our DFT code's and VASP's mean charges of an element differed by 0.01 e in the median, and by about 0.3 e at most, in perchlorates, where our DFT code's match a calculation with all the electrons."}, "notes": ["Sites are numbered by element in the order of the structure's list, and are given only where an element's atoms differ by 0.05 e or more.", "A Bader charge is not an oxidation state: in a salt it's usually smaller, and in an alloy it also counts how the atoms share the space.", "Our own script averages the atoms' charges, and gives any maximum of the density on a bond between two like atoms of a non-metal or metalloid to those atoms.", "The values leave out spin–orbit coupling.", "The remaining notes are on the crystal's structure and ground state.", "Without spin–orbit coupling, a narrow gap in r²SCAN+rVV10 of a compound of Sb, Te, Hg or Tl can be too wide as well as too narrow."], "values": {"mean_charges_e": {"Pt": 0.02, "Te": 0.34, "Se": -0.13}, "charges_of_unlike_sites_e": {"Pt1": 0.07, "Pt2": -0.03, "Se1": -0.1, "Se2": -0.15, "Se3": -0.14}, "mean_basin_volumes_Å3": {"Pt": 18.4, "Te": 28.9, "Se": 26.6}}, "structure": {"cell": {"a": 15.853, "b": 3.764, "c": 13, "beta": 131.43}, "sites": [["Pt", "4i", 0.2456, 0, 0.1201], ["Pt", "4i", 0.253, 0, 0.6249], ["Te", "4i", 0.1233, 0, 0.1916], ["Se", "4i", 0.1472, 0, 0.7079], ["Se", "4i", 0.362, 0, 0.5468], ["Se", "4i", 0.3615, 0, 0.0506]], "relaxed_in": "r²SCAN+rVV10", "starting_structure": "a calculated one from the Alexandria database"}, "ground_state": {"method": "r²SCAN+rVV10", "program": "our DFT code", "energy_above_hull_meV_per_atom": 34, "magnetic_order": "none"}, "run_times": {"this_property": ["Our DFT code, r²SCAN+rVV10 single point with Bader charges (12 atoms, 120 k-points): 15 s on 16 vCPUs (AMD EPYC)."]}}